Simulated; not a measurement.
{"formula": "CdSnCl4", "space_group": "P2/m", "property": "relaxed structure and formation energy", "method": {"name": "r²SCAN+rVV10", "program": "dft", "known_error": "On layered crystals in our tests, it missed measured formation enthalpies by 0.08 eV per atom and volumes by 1.9% on average. Its competing phases and elements may have used any of our builds. Put on one zero, their energies agreed within 0.13 meV per atom in nine of ten, but about one magnetic run in fifty ended in another state."}, "notes": ["A learned potential took the relaxation's first steps, and DFT finished it. No distortion of lower symmetry was looked for, except any that an order of spins or orbitals brings, so the crystal may be unstable against one.", "The values with spin–orbit coupling rest on a further run, with no atom moved. All the others leave it out.", "The hull is built from a list of measured and predicted phases of these elements, in the same method. Most of those were relaxed by a learned potential and then loosely by DFT, which in a few left the potential's cell as it was.", "A label such as Cl1 counts that element's sites, in the structure's order.", "The formation energy is relative to hcp Cd, grey Sn and Cl₂ molecules.", "Our list of phases has no other structure of this formula, so none was compared.", "The gap of a halide in r²SCAN+rVV10 is typically 25 to 35% too narrow, by our tests."], "values": {"formation_energy_eV_per_atom": -1.261, "energy_above_hull_meV_per_atom": 63, "cohesive_energy_eV_per_atom": 2.93, "band_gap_eV": 3.11, "gap_is_direct": false, "least_direct_gap_eV": 3.37, "density_g_per_cm3": 3.81, "volume_Å3_per_atom": 27.08, "magnetic_order": "none", "formation_energy_with_spin_orbit_eV_per_atom": -1.254, "band_gap_with_spin_orbit_eV": 3.07, "least_direct_gap_with_spin_orbit_eV": 3.33, "dimensions_of_bonding": 2, "is_polar": false, "nearest_neighbours_Å": {"Cd–Cl": 2.65, "Sn–Cl": 2.84}, "neighbours": {"Cd": "6 Cl (2 at 2.65 and 4 at 2.66 Å) [CdCl₆ octahedron, angles 84 to 96°]", "Sn": "6 Cl (4 at 2.84 and 2 at 2.85 Å) [SnCl₆ octahedron, angles 81 to 99°]", "Cl1": "1 Cd at 2.65 Å and 2 Sn at 2.84 Å", "Cl2": "2 Cd at 2.66 Å and 1 Sn at 2.85 Å"}, "shortest_distances_of_other_pairs_Å": {"Cd–Cd": 3.96, "Sn–Sn": 3.96}, "lowest_mixture_of_other_formulas": [{"formula": "CdCl2", "space_group": "R-3m", "share_of_atoms": 0.5, "formation_energy_eV_per_atom": -1.429, "structure_is_from": "the Materials Project"}, {"formula": "SnCl2", "space_group": "Pnma", "share_of_atoms": 0.5, "formation_energy_eV_per_atom": -1.218, "structure_is_from": "the Materials Project"}], "energy_above_that_mixture_meV_per_atom": 63}, "structure": {"cell": {"a": 5.785, "b": 3.96, "c": 7.096, "beta": 91.62}, "sites": [["Cd", "1a", 0, 0, 0], ["Sn", "1f", 0, 0.5, 0.5], ["Cl", "2m", 0.2616, 0, 0.3126], ["Cl", "2n", 0.2436, 0.5, 0.8544]], "relaxed_in": "r²SCAN+rVV10", "before_relaxation": {"source": "a calculated one from the Alexandria database", "space_group": "P2/m", "cell": {"a": 6.361, "b": 4.057, "c": 7.183, "beta": 91.57}, "sites": [["Cd", "1a", 0, 0, 0], ["Sn", "1f", 0, 0.5, 0.5], ["Cl", "2m", 0.2355, 0, 0.3147], ["Cl", "2n", 0.2236, 0.5, 0.8542]]}}, "notes_on_the_results": {"notes": ["Through its 6 Cl, Cd shares edges with 2 Cd and 4 Sn. Through its 6 Cl, Sn shares edges with 4 Cd and 2 Sn.", "The strongest bonds, judged by their lengths, form layers, and the shortest contact between those is Cl–Cl at 3.57 Å.", "No moments survive from a start with parallel spins.", "The band gap is indirect, from the zone-boundary point k = (0, 0, 0.5) to a point near k = (0.28, 0, 0). The least direct gap lies at the zone-boundary point k = (0.5, 0, 0). Here k is in the reciprocal axes of the conventional cell."]}, "run_times": {"relaxation_and_ground_state": ["The learned potential PET-MAD, first guess at the structure, which DFT may not use (6 atoms): 9 s on 4 vCPUs (AMD EPYC).", "r²SCAN+rVV10 single point, 2 runs (6 atoms): 6 s (48 k-points) and 12 s (60 k-points, spin-polarised) on 4 vCPUs (Intel Xeon).", "r²SCAN+rVV10 relaxation (6 atoms, 60 k-points, 6 steps): 15 s on 4 vCPUs (Intel Xeon).", "r²SCAN+rVV10 relaxation (6 atoms, 224 k-points, 2 steps): 12 s on 16 vCPUs (Intel Xeon).", "r²SCAN+rVV10 single point with band energies, 3 runs (6 atoms, 60 k-points): from 7 s (bands at 17 k-points) to 12 s (bands at 132 k-points) on 4 vCPUs (Intel Xeon), summing to 27 s.", "r²SCAN+rVV10+SOC single point with band energies (6 atoms, 48 k-points, bands at 13 k-points): 7 s on 16 vCPUs (Intel Xeon).", "Together these used 9.7 vCPU-minutes."]}}